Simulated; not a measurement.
{"material": "amorphous Mg₀.₇Al₀.₃O₁.₁₅ on 4H-SiC", "family": "amorphous insulators on GaN and silicon carbide", "design": {"channel": "4H-SiC", "host": "Mg", "guest": "Al", "share": 0.3, "nitrogen": 0}, "what": "one periodic stack of amorphous Mg₀.₇Al₀.₃O₁.₁₅ and 4H-SiC(0001), with two interfaces", "formula": "Al16Mg38C120H24O74Si120", "method": "Quenched from the melt with the learned potential PET-MAD, and partly relaxed in r²SCAN with the channel's inner planes held. The barriers use this stack's line-up, HSE06 edges for the channel, and dielectric-dependent PBE0 edges for the vibrating glass. The channel is two mirrored halves, whose backs are capped with hydrogen and face each other across a gap.", "check_against_measurements": {"summary": "Barriers for holes were compared with 18 photoemission values from three groups, mostly of simple oxides on GaN. A change of insulator within one group's values was 0.63 eV off, against 1.03 eV for predicting no change, but among the metal oxides alone it was hardly better than predicting no change. Barriers for electrons failed the same check (1.6 eV off, no better than no change), and oxynitrides, the interface's own dipole and the other properties are unchecked.", "properties": {"barrier for holes": {"bar": "missed, with an error in a change of 0.63 eV, where 0.5 was allowed and predicting no change gives 1.03", "least_change_taken_as_resolved": "0.65 eV"}}, "failed": {"barrier for electrons": "an error in a change of 1.63 eV, against a bar of 0.50 and 1.60 for predicting no change"}}, "known_limit": "Against 12 measured cases on GaN and SiC, ten of this method's conduction edges were within about 0.8 eV, as often high as low. MgO's was about 3 eV too low, and that of an oxide of Al and Ti 1.5 eV too high. So a change in the barrier for electrons between insulators was no better than predicting none.", "caveats": ["By our own rule, a cell is partly crystallised if its cations' strongest Bragg peak is over half a perfect crystal's. Glassy ones have 0.15 to 0.4 of it, and some lie between.", "The hybrid's gaps of these glasses can miss those of real films by about 2 eV either way. Silica's is 9.9 eV against a measured 8.9 (Afanas'ev and Stesmans, 2000), and MgO's barriers on GaN are 2.3 eV for holes and 0.1 for electrons, against a measured 1.2 and 2.8 (Supardan and colleagues, 2019)."], "why_null": "On GaN, this method put the conduction edge about 3 eV too low for MgO, and 1.5 eV too high for an oxide of Al and Ti, so it gives no barrier for electrons for insulators like those.", "quench_ps": 13.8, "partly_crystallised": false, "strongest_bragg_peak_of_the_cations": 0.437, "barriers_ev": {"electrons": null, "holes": 2.391}, "r2scan_gap_at_one_k_point_ev": 2.621, "largest_force_left_ev_angstrom": 0.09, "structure_from_learned_potential": {"lattice_angstrom": [[9.228, 5.328, 0.0], [-9.228, 5.328, 0.0], [0.0, 0.0, 45.0]], "sites_fractional": [["Si", 0.9987, 0.5056, 0.6087], ["Si", 0.1673, 0.8395, 0.6096], ["Si", 0.9996, 0.0045, 0.6095], ["Si", 0.1681, 0.3389, 0.6091], ["Si", 0.3336, 0.6718, 0.6091], ["Si", 0.3348, 0.1725, 0.6095], ["Si", 0.5003, 0.5042, 0.6095], ["Si", 0.6669, 0.838, 0.6095], ["Si", 0.5008, 0.0055, 0.6091], ["Si", 0.6701, 0.3402, 0.6089], ["Si", 0.8333, 0.6698, 0.609], ["Si", 0.8329, 0.1701, 0.609], ["C", 0.1667, 0.6714, 0.5955], ["C", 0.3339, 0.005, 0.5955], ["C", 0.1672, 0.1708, 0.5956], ["C", 0.3344, 0.5046, 0.5953], ["C", 0.5005, 0.8378, 0.5953], ["C", 0.5016, 0.338, 0.5956], ["C", 0.6667, 0.6706, 0.5956], ["C", 0.8333, 0.0036, 0.5953], ["C", 0.6675, 0.1716, 0.5952], ["C", 0.8339, 0.5048, 0.5945], ["C", 0.9998, 0.8374, 0.5956], ["C", 0.0003, 0.3378, 0.5956], ["Si", 0.1666, 0.6675, 0.5532], ["Si", 0.3333, 0.0008, 0.5532], ["Si", 0.1667, 0.1672, 0.5532], ["Si", 0.3336, 0.5008, 0.5531], ["Si", 0.5001, 0.834, 0.5532], ["Si", 0.5002, 0.334, 0.5532], ["Si", 0.6666, 0.6673, 0.5533], ["Si", 0.8332, 0.0005, 0.5531], ["Si", 0.6667, 0.1674, 0.5531], ["Si", 0.8333, 0.5007, 0.5527], ["Si", 0.9999, 0.834, 0.5532], ["Si", 0.0, 0.334, 0.5532], ["C", 0.1667, 0.5, 0.5392], ["C", 0.3333, 0.8333, 0.5392], ["C", 0.1667, 1.0, 0.5392], ["C", 0.3333, 0.3333, 0.5392], ["C", 0.5, 0.6667, 0.5392], ["C", 0.5, 0.1667, 0.5392], ["C", 0.6667, 0.5, 0.5392], ["C", 0.8333, 0.8333, 0.5392], ["C", 0.6667, 1.0, 0.5392], ["C", 0.8333, 0.3333, 0.5392], ["C", 0.0, 0.6667, 0.5392], ["C", 0.0, 0.1667, 0.5392], ["Si", 0.1667, 0.5, 0.4971], ["Si", 0.3333, 0.8333, 0.4971], ["Si", 0.1667, 1.0, 0.4971], ["Si", 0.3333, 0.3333, 0.4971], ["Si", 0.5, 0.6667, 0.4971], ["Si", 0.5, 0.1667, 0.4971], ["Si", 0.6667, 0.5, 0.4971], ["Si", 0.8333, 0.8333, 0.4971], ["Si", 0.6667, 1.0, 0.4971], ["Si", 0.8333, 0.3333, 0.4971], ["Si", 0.0, 0.6667, 0.4971], ["Si", 0.0, 0.1667, 0.4971], ["C", 0.1667, 0.6667, 0.4831], ["C", 0.3333, 0.0, 0.4831], ["C", 0.1667, 0.1667, 0.4831], ["C", 0.3333, 0.5, 0.4831], ["C", 0.5, 0.8333, 0.4831], ["C", 0.5, 0.3333, 0.4831], ["C", 0.6667, 0.6667, 0.4831], ["C", 0.8333, 0.0, 0.4831], ["C", 0.6667, 0.1667, 0.4831], ["C", 0.8333, 0.5, 0.4831], ["C", 0.0, 0.8333, 0.4831], ["C", 0.0, 0.3333, 0.4831], ["Si", 0.1667, 0.6667, 0.4411], ["Si", 0.3333, 0.0, 0.4411], ["Si", 0.1667, 0.1667, 0.4411], ["Si", 0.3333, 0.5, 0.4411], ["Si", 0.5, 0.8333, 0.4411], ["Si", 0.5, 0.3333, 0.4411], ["Si", 0.6667, 0.6667, 0.4411], ["Si", 0.8333, 0.0, 0.4411], ["Si", 0.6667, 0.1667, 0.4411], ["Si", 0.8333, 0.5, 0.4411], ["Si", 0.0, 0.8333, 0.4411], ["Si", 0.0, 0.3333, 0.4411], ["C", 1.0, 0.5, 0.4273], ["C", 0.1667, 0.8333, 0.4273], ["C", 0.0, 0.0, 0.4273], ["C", 0.1667, 0.3333, 0.4273], ["C", 0.3333, 0.6667, 0.4273], ["C", 0.3333, 0.1667, 0.4273], ["C", 0.5, 0.5, 0.4273], ["C", 0.6667, 0.8333, 0.4273], ["C", 0.5, 1.0, 0.4273], ["C", 0.6667, 0.3333, 0.4273], ["C", 0.8333, 0.6667, 0.4273], ["C", 0.8333, 0.1667, 0.4273], ["Si", 1.0, 0.5, 0.3852], ["Si", 0.1667, 0.8333, 0.3852], ["Si", 0.0, 0.0, 0.3852], ["Si", 0.1667, 0.3333, 0.3852], ["Si", 0.3333, 0.6667, 0.3852], ["Si", 0.3333, 0.1667, 0.3852], ["Si", 0.5, 0.5, 0.3852], ["Si", 0.6667, 0.8333, 0.3852], ["Si", 0.5, 1.0, 0.3852], ["Si", 0.6667, 0.3333, 0.3852], ["Si", 0.8333, 0.6667, 0.3852], ["Si", 0.8333, 0.1667, 0.3852], ["C", 0.1667, 0.6667, 0.3712], ["C", 0.3333, 0.0, 0.3712], ["C", 0.1667, 0.1667, 0.3712], ["C", 0.3333, 0.5, 0.3712], ["C", 0.5, 0.8333, 0.3712], ["C", 0.5, 0.3333, 0.3712], ["C", 0.6667, 0.6667, 0.3712], ["C", 0.8333, 0.0, 0.3712], ["C", 0.6667, 0.1667, 0.3712], ["C", 0.8333, 0.5, 0.3712], ["C", 0.0, 0.8333, 0.3712], ["C", 0.0, 0.3333, 0.3712], ["H", 0.1667, 0.6667, 0.3474], ["H", 0.3333, 0.0, 0.3474], ["H", 0.1667, 0.1667, 0.3474], ["H", 0.3333, 0.5, 0.3474], ["H", 0.5, 0.8333, 0.3474], ["H", 0.5, 0.3333, 0.3474], ["H", 0.6667, 0.6667, 0.3474], ["H", 0.8333, 0.0, 0.3474], ["H", 0.6667, 0.1667, 0.3474], ["H", 0.8333, 0.5, 0.3474], ["H", 0.0, 0.8333, 0.3474], ["H", 0.0, 0.3333, 0.3474], ["Si", 0.0011, 0.4997, 0.9997], ["Si", 0.1653, 0.8343, 0.0006], ["Si", 0.9998, 0.9985, 0.0003], ["Si", 0.1704, 0.3332, 0.9996], ["Si", 0.3367, 0.6687, 0.0004], ["Si", 0.3314, 0.161, 0.9988], ["Si", 0.501, 0.4992, 0.9991], ["Si", 0.6695, 0.8388, 0.9988], ["Si", 0.5037, 0.0053, 0.0013], ["Si", 0.6678, 0.332, 0.0019], ["Si", 0.8315, 0.6643, 0.9996], ["Si", 0.8371, 0.1705, 0.0012], ["C", 0.1673, 0.667, 0.0134], ["C", 0.3336, 0.9995, 0.0143], ["C", 0.1672, 0.1645, 0.0133], ["C", 0.3361, 0.5007, 0.0137], ["C", 0.5034, 0.8361, 0.0137], ["C", 0.498, 0.3305, 0.0133], ["C", 0.6665, 0.669, 0.0126], ["C", 0.8353, 0.0017, 0.0136], ["C", 0.6708, 0.1689, 0.0152], ["C", 0.835, 0.5003, 0.0143], ["C", 0.997, 0.8318, 0.0141], ["C", 0.0038, 0.3354, 0.0139], ["Si", 0.1665, 0.6665, 0.0558], ["Si", 0.3332, 0.0002, 0.0561], ["Si", 0.1669, 0.1662, 0.0558], ["Si", 0.334, 0.5001, 0.0558], ["Si", 0.5007, 0.8335, 0.0559], ["Si", 0.4989, 0.3325, 0.0558], ["Si", 0.6664, 0.6673, 0.0554], ["Si", 0.8336, 1.0, 0.0561], ["Si", 0.6675, 0.1672, 0.0567], ["Si", 0.834, 0.5003, 0.0562], ["Si", 0.9991, 0.833, 0.0561], ["Si", 0.0008, 0.334, 0.056], ["C", 0.1667, 0.5, 0.0698], ["C", 0.3333, 0.8333, 0.0698], ["C", 0.1667, 1.0, 0.0698], ["C", 0.3333, 0.3333, 0.0698], ["C", 0.5, 0.6667, 0.0698], ["C", 0.5, 0.1667, 0.0698], ["C", 0.6667, 0.5, 0.0698], ["C", 0.8333, 0.8333, 0.0698], ["C", 0.6667, 1.0, 0.0698], ["C", 0.8333, 0.3333, 0.0698], ["C", 0.0, 0.6667, 0.0698], ["C", 0.0, 0.1667, 0.0698], ["Si", 0.1667, 0.5, 0.1119], ["Si", 0.3333, 0.8333, 0.1119], ["Si", 0.1667, 1.0, 0.1119], ["Si", 0.3333, 0.3333, 0.1119], ["Si", 0.5, 0.6667, 0.1119], ["Si", 0.5, 0.1667, 0.1119], ["Si", 0.6667, 0.5, 0.1119], ["Si", 0.8333, 0.8333, 0.1119], ["Si", 0.6667, 1.0, 0.1119], ["Si", 0.8333, 0.3333, 0.1119], ["Si", 0.0, 0.6667, 0.1119], ["Si", 0.0, 0.1667, 0.1119], ["C", 0.1667, 0.6667, 0.1259], ["C", 0.3333, 0.0, 0.1259], ["C", 0.1667, 0.1667, 0.1259], ["C", 0.3333, 0.5, 0.1259], ["C", 0.5, 0.8333, 0.1259], ["C", 0.5, 0.3333, 0.1259], ["C", 0.6667, 0.6667, 0.1259], ["C", 0.8333, 0.0, 0.1259], ["C", 0.6667, 0.1667, 0.1259], ["C", 0.8333, 0.5, 0.1259], ["C", 0.0, 0.8333, 0.1259], ["C", 0.0, 0.3333, 0.1259], ["Si", 0.1667, 0.6667, 0.1679], ["Si", 0.3333, 0.0, 0.1679], ["Si", 0.1667, 0.1667, 0.1679], ["Si", 0.3333, 0.5, 0.1679], ["Si", 0.5, 0.8333, 0.1679], ["Si", 0.5, 0.3333, 0.1679], ["Si", 0.6667, 0.6667, 0.1679], ["Si", 0.8333, 0.0, 0.1679], ["Si", 0.6667, 0.1667, 0.1679], ["Si", 0.8333, 0.5, 0.1679], ["Si", 0.0, 0.8333, 0.1679], ["Si", 0.0, 0.3333, 0.1679], ["C", 1.0, 0.5, 0.1817], ["C", 0.1667, 0.8333, 0.1817], ["C", 0.0, 0.0, 0.1817], ["C", 0.1667, 0.3333, 0.1817], ["C", 0.3333, 0.6667, 0.1817], ["C", 0.3333, 0.1667, 0.1817], ["C", 0.5, 0.5, 0.1817], ["C", 0.6667, 0.8333, 0.1817], ["C", 0.5, 1.0, 0.1817], ["C", 0.6667, 0.3333, 0.1817], ["C", 0.8333, 0.6667, 0.1817], ["C", 0.8333, 0.1667, 0.1817], ["Si", 1.0, 0.5, 0.2238], ["Si", 0.1667, 0.8333, 0.2238], ["Si", 0.0, 0.0, 0.2238], ["Si", 0.1667, 0.3333, 0.2238], ["Si", 0.3333, 0.6667, 0.2238], ["Si", 0.3333, 0.1667, 0.2238], ["Si", 0.5, 0.5, 0.2238], ["Si", 0.6667, 0.8333, 0.2238], ["Si", 0.5, 1.0, 0.2238], ["Si", 0.6667, 0.3333, 0.2238], ["Si", 0.8333, 0.6667, 0.2238], ["Si", 0.8333, 0.1667, 0.2238], ["C", 0.1667, 0.6667, 0.2378], ["C", 0.3333, 0.0, 0.2378], ["C", 0.1667, 0.1667, 0.2378], ["C", 0.3333, 0.5, 0.2378], ["C", 0.5, 0.8333, 0.2378], ["C", 0.5, 0.3333, 0.2378], ["C", 0.6667, 0.6667, 0.2378], ["C", 0.8333, 0.0, 0.2378], ["C", 0.6667, 0.1667, 0.2378], ["C", 0.8333, 0.5, 0.2378], ["C", 0.0, 0.8333, 0.2378], ["C", 0.0, 0.3333, 0.2378], ["H", 0.1667, 0.6667, 0.2616], ["H", 0.3333, 0.0, 0.2616], ["H", 0.1667, 0.1667, 0.2616], ["H", 0.3333, 0.5, 0.2616], ["H", 0.5, 0.8333, 0.2616], ["H", 0.5, 0.3333, 0.2616], ["H", 0.6667, 0.6667, 0.2616], ["H", 0.8333, 0.0, 0.2616], ["H", 0.6667, 0.1667, 0.2616], ["H", 0.8333, 0.5, 0.2616], ["H", 0.0, 0.8333, 0.2616], ["H", 0.0, 0.3333, 0.2616], ["Al", 0.2515, 0.8089, 0.8968], ["Al", 0.7125, 0.7181, 0.7919], ["O", 0.8436, 0.5294, 0.7457], ["O", 0.6765, 0.5063, 0.6935], ["O", 0.0734, 0.3366, 0.8639], ["O", 0.0064, 0.2002, 0.695], ["O", 0.6932, 0.2222, 0.9045], ["O", 0.0942, 0.3321, 0.8016], ["Mg", 0.334, 0.3247, 0.9343], ["O", 0.7136, 0.7372, 0.7527], ["Mg", 0.8561, 0.5854, 0.8419], ["Mg", 0.8164, 0.1835, 0.7263], ["O", 0.5638, 0.3938, 0.7564], ["Mg", 0.1882, 0.5105, 0.9433], ["O", 0.1664, 0.6599, 0.7492], ["O", 0.3194, 0.0255, 0.7503], ["Mg", 0.4696, 0.1949, 0.77], ["O", 0.3434, 0.6738, 0.9642], ["O", 0.4984, 0.5043, 0.6464], ["O", 0.1697, 0.3444, 0.6457], ["Mg", 0.6507, 0.8372, 0.7225], ["Al", 0.2026, 0.7245, 0.8339], ["O", 0.464, 0.2171, 0.8134], ["O", 0.8496, 0.0933, 0.7647], ["Mg", 0.9089, 0.9414, 0.7589], ["O", 0.4992, 0.6751, 0.698], ["O", 0.3033, 0.69, 0.8044], ["Mg", 0.853, 0.6962, 0.724], ["O", 0.6789, 0.0168, 0.6991], ["O", 0.6823, 0.8698, 0.9612], ["O", 0.1672, 0.5108, 0.6955], ["Mg", 0.1713, 0.5194, 0.7761], ["O", 0.6441, 0.1836, 0.7523], ["O", 0.2388, 0.4241, 0.9097], ["O", 0.0465, 0.361, 0.7445], ["O", 0.0008, 0.4936, 0.9624], ["Mg", 0.1658, 0.1755, 0.6698], ["Al", 0.1822, 0.5091, 0.8825], ["O", 0.8121, 0.3743, 0.7991], ["O", 0.6664, 0.8402, 0.6461], ["Mg", 0.9929, 0.3445, 0.6672], ["Mg", 0.1694, 0.6868, 0.671], ["O", 0.5141, 0.1818, 0.6955], ["O", 0.1682, 0.8455, 0.6461], ["O", 0.6706, 0.3324, 0.9652], ["O", 0.3637, 0.5633, 0.7571], ["Mg", 0.4158, 0.62, 0.8337], ["O", 0.2562, 0.8798, 0.8603], ["O", 0.8237, 0.8372, 0.6965], ["Al", 0.1519, 0.9896, 0.9412], ["O", 0.6978, 0.5517, 0.8062], ["O", 0.5239, 0.3396, 0.918], ["O", 0.5157, 0.0197, 0.9657], ["Mg", 0.3376, 0.0135, 0.6728], ["O", 0.1227, 0.1469, 0.7522], ["Mg", 0.6659, 0.3496, 0.7217], ["Mg", 0.7658, 0.1254, 0.8772], ["O", 0.3331, 0.6752, 0.6457], ["Mg", 0.4871, 0.0125, 0.726], ["Al", 0.0216, 0.894, 0.823], ["Al", 0.6636, 0.4801, 0.9453], ["O", 0.501, 0.8548, 0.7496], ["O", 0.1142, 0.8494, 0.9127], ["Al", 0.541, 0.3945, 0.8286], ["O", 0.8032, 0.5017, 0.9177], ["O", 0.1424, 0.0714, 0.8395], ["O", 0.4179, 0.9219, 0.9131], ["Mg", 0.8393, 0.0103, 0.6728], ["Mg", 0.1881, 0.2809, 0.8339], ["O", 0.8349, 0.3539, 0.6956], ["Mg", 0.9962, 0.6599, 0.9354], ["Mg", 0.6658, 0.6735, 0.6713], ["O", 0.3031, 0.6592, 0.8615], ["O", 0.1477, 0.8422, 0.9649], ["O", 0.8311, 0.6624, 0.6458], ["Mg", 0.0037, 0.848, 0.6726], ["O", 0.7787, 0.1547, 0.8355], ["O", 0.6661, 0.4253, 0.858], ["Mg", 0.0934, 0.9482, 0.8788], ["Al", 0.7387, 0.4539, 0.7766], ["O", 0.8429, 0.1712, 0.9641], ["O", 0.9809, 0.6578, 0.6922], ["Mg", 0.0788, 0.222, 0.8991], ["Al", 0.8322, 0.5121, 0.6704], ["Mg", 0.3315, 0.6918, 0.7229], ["O", 0.989, 0.5085, 0.6456], ["O", 0.5122, 0.4887, 0.9625], ["Al", 0.1734, 0.0321, 0.7324], ["O", 0.3471, 0.8481, 0.6953], ["O", 0.8313, 0.1713, 0.6457], ["Al", 0.8474, 0.0231, 0.9459], ["O", 0.3376, 0.1804, 0.6462], ["O", 0.8187, 0.6435, 0.9633], ["Mg", 0.1671, 0.8236, 0.7653], ["O", 0.9986, 0.0075, 0.6461], ["Mg", 0.5013, 0.8454, 0.6696], ["O", 0.0313, 0.5685, 0.8396], ["O", 0.8728, 0.0799, 0.909], ["Mg", 0.4866, 0.849, 0.9446], ["O", 0.1817, 0.3387, 0.9637], ["O", 0.1457, 0.6178, 0.909], ["O", 0.6818, 0.3524, 0.6458], ["Mg", 0.7341, 0.1623, 0.7921], ["Mg", 0.4813, 0.5027, 0.7324], ["Mg", 0.9467, 0.3562, 0.8297], ["Al", 0.4474, 0.7288, 0.778], ["Mg", 0.6672, 0.1733, 0.6703], ["O", 0.9417, 0.7886, 0.8542], ["Mg", 0.3115, 0.0398, 0.8306], ["O", 0.5041, 0.0107, 0.6456], ["O", 0.1593, 0.8549, 0.8085], ["Mg", 0.0032, 0.5285, 0.7239], ["Mg", 0.504, 0.3388, 0.6708], ["Mg", 0.4991, 0.1263, 0.9316], ["Mg", 0.8247, 0.3268, 0.9406], ["Al", 0.1498, 0.3491, 0.7142], ["O", 0.1735, 0.0245, 0.6939], ["O", 0.0275, 0.8631, 0.7445], ["O", 0.3989, 0.4292, 0.8355], ["O", 0.3162, 0.3624, 0.7023], ["Al", 0.6681, 0.3695, 0.8938], ["O", 0.5686, 0.7334, 0.8054], ["O", 0.9926, 0.9961, 0.9621], ["O", 0.3157, 0.1414, 0.9615], ["Al", 0.0326, 0.2262, 0.7695], ["O", 0.8849, 0.8666, 0.7992], ["O", 0.1729, 0.1148, 0.9113], ["Mg", 0.3407, 0.518, 0.6701]]}, "structure_after_r2scan": {"lattice_angstrom": [[9.228, 5.328, 0.0], [-9.228, 5.328, 0.0], [0.0, 0.0, 45.0]], "sites_fractional": [["Si", 0.9976, 0.5013, 0.6084], ["Si", 0.1662, 0.8353, 0.6095], ["Si", 0.9987, 0.0003, 0.6094], ["Si", 0.167, 0.3347, 0.6089], ["Si", 0.3325, 0.6676, 0.6089], ["Si", 0.3337, 0.1684, 0.6094], ["Si", 0.4993, 0.5001, 0.6093], ["Si", 0.666, 0.8341, 0.6093], ["Si", 0.4997, 0.0012, 0.609], ["Si", 0.6689, 0.3362, 0.6087], ["Si", 0.8324, 0.6658, 0.6089], ["Si", 0.8318, 0.1659, 0.6089], ["C", 0.1657, 0.6677, 0.5954], ["C", 0.3329, 0.0013, 0.5954], ["C", 0.1663, 0.1671, 0.5954], ["C", 0.3335, 0.501, 0.5951], ["C", 0.4996, 0.8342, 0.5952], ["C", 0.5007, 0.3343, 0.5954], ["C", 0.6661, 0.6671, 0.5955], ["C", 0.8326, 0.0002, 0.5952], ["C", 0.6664, 0.168, 0.5952], ["C", 0.833, 0.5012, 0.5943], ["C", 0.9989, 0.8337, 0.5955], ["C", 0.9993, 0.3341, 0.5954], ["Si", 0.1665, 0.6669, 0.5533], ["Si", 0.3331, 0.0002, 0.5533], ["Si", 0.1665, 0.1666, 0.5533], ["Si", 0.3335, 0.5002, 0.5532], ["Si", 0.5, 0.8335, 0.5532], ["Si", 0.5001, 0.3335, 0.5533], ["Si", 0.6665, 0.6667, 0.5533], ["Si", 0.8331, 0.9999, 0.5532], ["Si", 0.6665, 0.1669, 0.5532], ["Si", 0.8332, 0.5002, 0.5528], ["Si", 0.9998, 0.8334, 0.5534], ["Si", 0.9999, 0.3334, 0.5532], ["C", 0.1667, 0.5, 0.5392], ["C", 0.3333, 0.8333, 0.5392], ["C", 0.1667, 1.0, 0.5392], ["C", 0.3333, 0.3333, 0.5392], ["C", 0.5, 0.6667, 0.5392], ["C", 0.5, 0.1667, 0.5392], ["C", 0.6667, 0.5, 0.5392], ["C", 0.8333, 0.8333, 0.5392], ["C", 0.6667, 1.0, 0.5392], ["C", 0.8333, 0.3333, 0.5392], ["C", 0.0, 0.6667, 0.5392], ["C", 0.0, 0.1667, 0.5392], ["Si", 0.1667, 0.5, 0.4971], ["Si", 0.3333, 0.8333, 0.4971], ["Si", 0.1667, 1.0, 0.4971], ["Si", 0.3333, 0.3333, 0.4971], ["Si", 0.5, 0.6667, 0.4971], ["Si", 0.5, 0.1667, 0.4971], ["Si", 0.6667, 0.5, 0.4971], ["Si", 0.8333, 0.8333, 0.4971], ["Si", 0.6667, 1.0, 0.4971], ["Si", 0.8333, 0.3333, 0.4971], ["Si", 0.0, 0.6667, 0.4971], ["Si", 0.0, 0.1667, 0.4971], ["C", 0.1667, 0.6667, 0.4831], ["C", 0.3333, 0.0, 0.4831], ["C", 0.1667, 0.1667, 0.4831], ["C", 0.3333, 0.5, 0.4831], ["C", 0.5, 0.8333, 0.4831], ["C", 0.5, 0.3333, 0.4831], ["C", 0.6667, 0.6667, 0.4831], ["C", 0.8333, 0.0, 0.4831], ["C", 0.6667, 0.1667, 0.4831], ["C", 0.8333, 0.5, 0.4831], ["C", 0.0, 0.8333, 0.4831], ["C", 0.0, 0.3333, 0.4831], ["Si", 0.1667, 0.6667, 0.4411], ["Si", 0.3333, 0.0, 0.4411], ["Si", 0.1667, 0.1667, 0.4411], ["Si", 0.3333, 0.5, 0.4411], ["Si", 0.5, 0.8333, 0.4411], ["Si", 0.5, 0.3333, 0.4411], ["Si", 0.6667, 0.6667, 0.4411], ["Si", 0.8333, 0.0, 0.4411], ["Si", 0.6667, 0.1667, 0.4411], ["Si", 0.8333, 0.5, 0.4411], ["Si", 0.0, 0.8333, 0.4411], ["Si", 0.0, 0.3333, 0.4411], ["C", 1.0, 0.5, 0.4273], ["C", 0.1667, 0.8333, 0.4273], ["C", 0.0, 0.0, 0.4273], ["C", 0.1667, 0.3333, 0.4273], ["C", 0.3333, 0.6667, 0.4273], ["C", 0.3333, 0.1667, 0.4273], ["C", 0.5, 0.5, 0.4273], ["C", 0.6667, 0.8333, 0.4273], ["C", 0.5, 1.0, 0.4273], ["C", 0.6667, 0.3333, 0.4273], ["C", 0.8333, 0.6667, 0.4273], ["C", 0.8333, 0.1667, 0.4273], ["Si", 1.0, 0.5, 0.3852], ["Si", 0.1667, 0.8333, 0.3852], ["Si", 0.0, 0.0, 0.3852], ["Si", 0.1667, 0.3333, 0.3852], ["Si", 0.3333, 0.6667, 0.3852], ["Si", 0.3333, 0.1667, 0.3852], ["Si", 0.5, 0.5, 0.3852], ["Si", 0.6667, 0.8333, 0.3852], ["Si", 0.5, 1.0, 0.3852], ["Si", 0.6667, 0.3333, 0.3852], ["Si", 0.8333, 0.6667, 0.3852], ["Si", 0.8333, 0.1667, 0.3852], ["C", 0.1667, 0.6667, 0.3712], ["C", 0.3333, 0.0, 0.3712], ["C", 0.1667, 0.1667, 0.3712], ["C", 0.3333, 0.5, 0.3712], ["C", 0.5, 0.8333, 0.3712], ["C", 0.5, 0.3333, 0.3712], ["C", 0.6667, 0.6667, 0.3712], ["C", 0.8333, 0.0, 0.3712], ["C", 0.6667, 0.1667, 0.3712], ["C", 0.8333, 0.5, 0.3712], ["C", 0.0, 0.8333, 0.3712], ["C", 0.0, 0.3333, 0.3712], ["H", 0.1667, 0.6667, 0.3474], ["H", 0.3333, 0.0, 0.3474], ["H", 0.1667, 0.1667, 0.3474], ["H", 0.3333, 0.5, 0.3474], ["H", 0.5, 0.8333, 0.3474], ["H", 0.5, 0.3333, 0.3474], ["H", 0.6667, 0.6667, 0.3474], ["H", 0.8333, 0.0, 0.3474], ["H", 0.6667, 0.1667, 0.3474], ["H", 0.8333, 0.5, 0.3474], ["H", 0.0, 0.8333, 0.3474], ["H", 0.0, 0.3333, 0.3474], ["Si", 0.9997, 0.4976, 0.9996], ["Si", 0.1641, 0.8323, 0.0005], ["Si", 0.9987, 0.9966, 0.0003], ["Si", 0.1691, 0.3313, 0.9996], ["Si", 0.3352, 0.6666, 0.0001], ["Si", 0.3298, 0.159, 0.9988], ["Si", 0.4998, 0.4972, 0.9988], ["Si", 0.6677, 0.8361, 0.9988], ["Si", 0.5023, 0.0032, 0.0011], ["Si", 0.6664, 0.33, 0.0018], ["Si", 0.8303, 0.6622, 0.9993], ["Si", 0.8357, 0.1683, 0.0011], ["C", 0.1662, 0.6654, 0.0132], ["C", 0.3326, 0.9977, 0.0142], ["C", 0.1659, 0.1629, 0.0134], ["C", 0.3352, 0.4992, 0.0136], ["C", 0.5017, 0.834, 0.0136], ["C", 0.497, 0.3288, 0.0133], ["C", 0.6655, 0.667, 0.0125], ["C", 0.834, 0.9996, 0.0136], ["C", 0.6696, 0.167, 0.0151], ["C", 0.8338, 0.4986, 0.0142], ["C", 0.9959, 0.83, 0.014], ["C", 0.0024, 0.3334, 0.0139], ["Si", 0.1663, 0.6662, 0.0556], ["Si", 0.333, 0.9998, 0.056], ["Si", 0.1667, 0.1659, 0.0556], ["Si", 0.334, 0.4999, 0.0556], ["Si", 0.5005, 0.8332, 0.0558], ["Si", 0.4986, 0.3321, 0.0556], ["Si", 0.6662, 0.667, 0.0553], ["Si", 0.8334, 0.9997, 0.0559], ["Si", 0.6674, 0.167, 0.0565], ["Si", 0.8339, 0.5, 0.056], ["Si", 0.9988, 0.8326, 0.0559], ["Si", 0.0006, 0.3337, 0.0558], ["C", 0.1667, 0.5, 0.0698], ["C", 0.3333, 0.8333, 0.0698], ["C", 0.1667, 1.0, 0.0698], ["C", 0.3333, 0.3333, 0.0698], ["C", 0.5, 0.6667, 0.0698], ["C", 0.5, 0.1667, 0.0698], ["C", 0.6667, 0.5, 0.0698], ["C", 0.8333, 0.8333, 0.0698], ["C", 0.6667, 1.0, 0.0698], ["C", 0.8333, 0.3333, 0.0698], ["C", 0.0, 0.6667, 0.0698], ["C", 0.0, 0.1667, 0.0698], ["Si", 0.1667, 0.5, 0.1119], ["Si", 0.3333, 0.8333, 0.1119], ["Si", 0.1667, 1.0, 0.1119], ["Si", 0.3333, 0.3333, 0.1119], ["Si", 0.5, 0.6667, 0.1119], ["Si", 0.5, 0.1667, 0.1119], ["Si", 0.6667, 0.5, 0.1119], ["Si", 0.8333, 0.8333, 0.1119], ["Si", 0.6667, 1.0, 0.1119], ["Si", 0.8333, 0.3333, 0.1119], ["Si", 0.0, 0.6667, 0.1119], ["Si", 0.0, 0.1667, 0.1119], ["C", 0.1667, 0.6667, 0.1259], ["C", 0.3333, 0.0, 0.1259], ["C", 0.1667, 0.1667, 0.1259], ["C", 0.3333, 0.5, 0.1259], ["C", 0.5, 0.8333, 0.1259], ["C", 0.5, 0.3333, 0.1259], ["C", 0.6667, 0.6667, 0.1259], ["C", 0.8333, 0.0, 0.1259], ["C", 0.6667, 0.1667, 0.1259], ["C", 0.8333, 0.5, 0.1259], ["C", 0.0, 0.8333, 0.1259], ["C", 0.0, 0.3333, 0.1259], ["Si", 0.1667, 0.6667, 0.1679], ["Si", 0.3333, 0.0, 0.1679], ["Si", 0.1667, 0.1667, 0.1679], ["Si", 0.3333, 0.5, 0.1679], ["Si", 0.5, 0.8333, 0.1679], ["Si", 0.5, 0.3333, 0.1679], ["Si", 0.6667, 0.6667, 0.1679], ["Si", 0.8333, 0.0, 0.1679], ["Si", 0.6667, 0.1667, 0.1679], ["Si", 0.8333, 0.5, 0.1679], ["Si", 0.0, 0.8333, 0.1679], ["Si", 0.0, 0.3333, 0.1679], ["C", 1.0, 0.5, 0.1817], ["C", 0.1667, 0.8333, 0.1817], ["C", 0.0, 0.0, 0.1817], ["C", 0.1667, 0.3333, 0.1817], ["C", 0.3333, 0.6667, 0.1817], ["C", 0.3333, 0.1667, 0.1817], ["C", 0.5, 0.5, 0.1817], ["C", 0.6667, 0.8333, 0.1817], ["C", 0.5, 1.0, 0.1817], ["C", 0.6667, 0.3333, 0.1817], ["C", 0.8333, 0.6667, 0.1817], ["C", 0.8333, 0.1667, 0.1817], ["Si", 1.0, 0.5, 0.2238], ["Si", 0.1667, 0.8333, 0.2238], ["Si", 0.0, 0.0, 0.2238], ["Si", 0.1667, 0.3333, 0.2238], ["Si", 0.3333, 0.6667, 0.2238], ["Si", 0.3333, 0.1667, 0.2238], ["Si", 0.5, 0.5, 0.2238], ["Si", 0.6667, 0.8333, 0.2238], ["Si", 0.5, 1.0, 0.2238], ["Si", 0.6667, 0.3333, 0.2238], ["Si", 0.8333, 0.6667, 0.2238], ["Si", 0.8333, 0.1667, 0.2238], ["C", 0.1667, 0.6667, 0.2378], ["C", 0.3333, 0.0, 0.2378], ["C", 0.1667, 0.1667, 0.2378], ["C", 0.3333, 0.5, 0.2378], ["C", 0.5, 0.8333, 0.2378], ["C", 0.5, 0.3333, 0.2378], ["C", 0.6667, 0.6667, 0.2378], ["C", 0.8333, 0.0, 0.2378], ["C", 0.6667, 0.1667, 0.2378], ["C", 0.8333, 0.5, 0.2378], ["C", 0.0, 0.8333, 0.2378], ["C", 0.0, 0.3333, 0.2378], ["H", 0.1667, 0.6667, 0.2616], ["H", 0.3333, 0.0, 0.2616], ["H", 0.1667, 0.1667, 0.2616], ["H", 0.3333, 0.5, 0.2616], ["H", 0.5, 0.8333, 0.2616], ["H", 0.5, 0.3333, 0.2616], ["H", 0.6667, 0.6667, 0.2616], ["H", 0.8333, 0.0, 0.2616], ["H", 0.6667, 0.1667, 0.2616], ["H", 0.8333, 0.5, 0.2616], ["H", 0.0, 0.8333, 0.2616], ["H", 0.0, 0.3333, 0.2616], ["Al", 0.2446, 0.8011, 0.8972], ["Al", 0.7061, 0.6951, 0.791], ["O", 0.8393, 0.5114, 0.7453], ["O", 0.6743, 0.4968, 0.6936], ["O", 0.0702, 0.3214, 0.8639], ["O", 0.0056, 0.1901, 0.6944], ["O", 0.6888, 0.2126, 0.905], ["O", 0.09, 0.3128, 0.8013], ["Mg", 0.3304, 0.3194, 0.9346], ["O", 0.705, 0.7143, 0.7517], ["Mg", 0.8536, 0.5676, 0.842], ["Mg", 0.8144, 0.17, 0.7264], ["O", 0.5601, 0.3756, 0.7561], ["Mg", 0.1869, 0.5064, 0.9429], ["O", 0.1623, 0.6417, 0.7486], ["O", 0.3159, 0.0058, 0.7498], ["Mg", 0.465, 0.1763, 0.7693], ["O", 0.3417, 0.6705, 0.9638], ["O", 0.4975, 0.4979, 0.6461], ["O", 0.1682, 0.3377, 0.6454], ["Mg", 0.6482, 0.824, 0.7222], ["Al", 0.2, 0.7041, 0.834], ["O", 0.462, 0.1955, 0.8131], ["O", 0.8458, 0.0746, 0.7643], ["Mg", 0.9055, 0.9214, 0.7584], ["O", 0.4968, 0.6656, 0.697], ["O", 0.2978, 0.6701, 0.8037], ["Mg", 0.8468, 0.6779, 0.7234], ["O", 0.6756, 0.0054, 0.6988], ["O", 0.6793, 0.865, 0.9612], ["O", 0.1644, 0.4997, 0.695], ["Mg", 0.1667, 0.5004, 0.7753], ["O", 0.6419, 0.1682, 0.7519], ["O", 0.2346, 0.4149, 0.9097], ["O", 0.0441, 0.342, 0.7441], ["O", 0.9988, 0.4905, 0.9623], ["Mg", 0.1648, 0.1664, 0.6698], ["Al", 0.1783, 0.4968, 0.8817], ["O", 0.8123, 0.3565, 0.7986], ["O", 0.6655, 0.834, 0.6459], ["Mg", 0.9915, 0.3359, 0.6668], ["Mg", 0.1674, 0.6788, 0.6705], ["O", 0.5121, 0.1716, 0.6952], ["O", 0.1663, 0.8383, 0.646], ["O", 0.6694, 0.3296, 0.9652], ["O", 0.36, 0.5461, 0.7561], ["Mg", 0.411, 0.5965, 0.8323], ["O", 0.2526, 0.8596, 0.86], ["O", 0.8214, 0.8269, 0.6965], ["Al", 0.1477, 0.9834, 0.9413], ["O", 0.6927, 0.5299, 0.8057], ["O", 0.52, 0.3328, 0.918], ["O", 0.5147, 0.0164, 0.9656], ["Mg", 0.3361, 0.0049, 0.6725], ["O", 0.1183, 0.1236, 0.7532], ["Mg", 0.6639, 0.3358, 0.7213], ["Mg", 0.7574, 0.1116, 0.8774], ["O", 0.331, 0.6681, 0.6454], ["Mg", 0.4853, 0.9978, 0.7255], ["Al", 0.015, 0.8722, 0.8227], ["Al", 0.661, 0.475, 0.9452], ["O", 0.4974, 0.8384, 0.7492], ["O", 0.1073, 0.8408, 0.9126], ["Al", 0.5375, 0.3736, 0.8279], ["O", 0.7993, 0.4939, 0.9173], ["O", 0.1352, 0.0507, 0.839], ["O", 0.4115, 0.9165, 0.9132], ["Mg", 0.8374, 0.0011, 0.6725], ["Mg", 0.1825, 0.2609, 0.8337], ["O", 0.8328, 0.343, 0.6949], ["Mg", 0.9912, 0.6525, 0.9356], ["Mg", 0.6638, 0.6654, 0.6707], ["O", 0.3032, 0.6389, 0.8602], ["O", 0.146, 0.8387, 0.9647], ["O", 0.8292, 0.6556, 0.6456], ["Mg", 0.0008, 0.8388, 0.6726], ["O", 0.7752, 0.1369, 0.8357], ["O", 0.6618, 0.4077, 0.8577], ["Mg", 0.0789, 0.9344, 0.8787], ["Al", 0.7355, 0.4331, 0.7763], ["O", 0.8416, 0.1674, 0.964], ["O", 0.9777, 0.6465, 0.6917], ["Mg", 0.0736, 0.2123, 0.8996], ["Al", 0.8299, 0.5029, 0.6698], ["Mg", 0.3286, 0.6788, 0.7224], ["O", 0.9868, 0.5009, 0.6453], ["O", 0.5106, 0.4855, 0.9623], ["Al", 0.1695, 0.0128, 0.7323], ["O", 0.3442, 0.8371, 0.6949], ["O", 0.8298, 0.1647, 0.6454], ["Al", 0.844, 0.0176, 0.9463], ["O", 0.3361, 0.1736, 0.646], ["O", 0.8165, 0.6396, 0.963], ["Mg", 0.1626, 0.8042, 0.7651], ["O", 0.9973, 0.0003, 0.6459], ["Mg", 0.4999, 0.8369, 0.6694], ["O", 0.0281, 0.5492, 0.8406], ["O", 0.8667, 0.0686, 0.909], ["Mg", 0.4846, 0.8461, 0.9445], ["O", 0.18, 0.3357, 0.9638], ["O", 0.1431, 0.6092, 0.9081], ["O", 0.6802, 0.3464, 0.6457], ["Mg", 0.7315, 0.144, 0.7921], ["Mg", 0.4839, 0.4907, 0.7324], ["Mg", 0.9434, 0.338, 0.8294], ["Al", 0.4426, 0.7108, 0.7772], ["Mg", 0.6659, 0.165, 0.67], ["O", 0.9345, 0.77, 0.8542], ["Mg", 0.3045, 0.0187, 0.8302], ["O", 0.5024, 0.0036, 0.6454], ["O", 0.1522, 0.8325, 0.8083], ["Mg", 0.9998, 0.5155, 0.7231], ["Mg", 0.5007, 0.3305, 0.6708], ["Mg", 0.4937, 0.1207, 0.9319], ["Mg", 0.8213, 0.3206, 0.9407], ["Al", 0.1492, 0.3393, 0.7134], ["O", 0.1712, 0.0134, 0.6938], ["O", 0.0235, 0.8426, 0.7436], ["O", 0.394, 0.4059, 0.8347], ["O", 0.3147, 0.3517, 0.7013], ["Al", 0.6638, 0.3596, 0.894], ["O", 0.5636, 0.7129, 0.8044], ["O", 0.99, 0.992, 0.9621], ["O", 0.3122, 0.1377, 0.9615], ["Al", 0.0293, 0.2065, 0.7692], ["O", 0.8788, 0.8424, 0.7983], ["O", 0.1672, 0.1049, 0.9111], ["Mg", 0.3388, 0.5095, 0.6695]]}, "definitions": "The barrier for holes is the channel's valence edge less the insulator's, and that for electrons is the insulator's conduction edge less the channel's. By our own rule, the glass's valence edge passes over one filled level for every 20 anions, which in oxides usually puts it 0.2 to 0.7 eV under the highest, and with nitrogen can put it further. Its conduction edge passes over up to as many empty levels that are spread over fewer than ten atoms.", "run_times": ["r²SCAN and HSE06 on the channel's crystal (8 atoms): 8 s on 16 vCPUs (Intel Xeon).", "melt, quench and vibrations of the glass with PET-MAD, 6 runs (129 atoms): 3,215 to 3,412 s each on 4 vCPUs (AMD EPYC).", "r²SCAN relaxation of the glass in the DFT code, 6 runs (129 atoms): 93 to 545 s each on 16 vCPUs (AMD EPYC, Intel Xeon).", "levels of the glass in the DFT code, once with HSE06 and twice with dielectric-dependent PBE0, 6 runs (129 atoms): 276 to 616 s each on 16 vCPUs (AMD EPYC, Intel Xeon).", "melt and quench of the insulator on the channel with PET-MAD, 10 runs (296 atoms): 680 to 1,750 s each on 16 vCPUs (AMD EPYC, Intel Xeon).", "r²SCAN relaxation of the stack in the DFT code, 10 runs (392 atoms): 143 to 506 s each on 16 vCPUs (AMD EPYC, Intel Xeon)."]}